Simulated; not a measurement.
{"formula": "Ni2SiP", "space_group": "Pbca", "property": "relaxed structure and formation energy", "method": {"name": "r²SCAN", "program": "dft", "known_error": "On compounds other than oxides and halides in our tests, it missed measured formation enthalpies by 0.06 eV per atom and volumes by 1.6% on average. Its competing phases and elements may have used any of our builds. Put on one zero, their energies agreed within 0.13 meV per atom in nine of ten, but about one magnetic run in fifty ended in another state."}, "notes": ["A learned potential took the relaxation's first steps, and DFT finished it. No distortion of lower symmetry was looked for, except any that an order of spins or orbitals brings, so the crystal may be unstable against one.", "The hull is built from a list of measured and predicted phases of these elements, in the same method. Most of those were relaxed by a learned potential and then loosely by DFT, which in a few left the potential's cell as it was.", "In our tests the cohesive energies of 22 transition metals missed by 0.4 eV per atom on average, and a compound carries its elements' errors in proportion.", "The states at the Fermi level are averaged over about 0.1 eV.", "A label such as Ni1 counts that element's sites, in the structure's order.", "The formation energy is relative to ferromagnetic fcc Ni, diamond Si and black P (measured enthalpies usually start from red P or else from white P, which lies higher)."], "structure": {"cell": {"a": 4.944, "b": 13.552, "c": 5.867}, "sites": [["Ni", "8c", 0.0128, 0.0651, 0.2003], ["Ni", "8c", 0.0139, 0.6773, 0.6964], ["Si", "8c", 0.1827, 0.0603, 0.577], ["P", "8c", 0.1818, 0.6805, 0.0589]], "relaxed_in": "r²SCAN", "before_relaxation": {"source": "a calculated one from the Materials Project", "space_group": "Pbca", "cell": {"a": 4.985, "b": 13.667, "c": 5.871}, "sites": [["Ni", "8c", 0.012, 0.0652, 0.1966], ["Ni", "8c", 0.0154, 0.6776, 0.6969], ["Si", "8c", 0.1806, 0.0597, 0.5783], ["P", "8c", 0.1842, 0.6809, 0.0615]]}}, "values": {"formation_energy_eV_per_atom": -0.458, "energy_above_hull_meV_per_atom": 23, "cohesive_energy_eV_per_atom": 4.8, "band_gap_eV": 0.0, "states_at_fermi_level_per_eV_per_atom": 0.35, "unenhanced_sommerfeld_coefficient_mJ_per_K2_per_mol_of_atoms": 0.83, "density_g_per_cm3": 5.96, "volume_Å3_per_atom": 12.28, "magnetic_order": "none", "dimensions_of_bonding": 3, "is_polar": false, "nearest_neighbours_Å": {"Ni–P": 2.22, "Ni–Si": 2.29}, "neighbours": {"Ni1": "4 Si at 2.31 to 2.38 Å, 2 P at 2.32 and 2.33 Å and 4 Ni (2 at 2.54, 1 at 2.78 and 1 at 2.94 Å)", "Ni2": "4 P (3 at 2.22 to 2.28 and 1 at 2.91 Å), 2 Si at 2.29 Å and 3 Ni (2 at 2.55 and 1 at 2.78 Å)", "Si": "6 Ni at 2.29 to 2.38 Å, 1 P at 2.56 Å and 1 Si at 2.60 Å", "P": "6 Ni (5 at 2.22 to 2.33 and 1 at 2.91 Å) and 1 Si at 2.56 Å"}, "lowest_mixture_of_other_formulas": [{"formula": "NiSi", "space_group": "Pnma", "share_of_atoms": 0.357, "formation_energy_eV_per_atom": -0.475, "structure_is_from": "the Materials Project"}, {"formula": "NiP2", "space_group": "Pnnm", "share_of_atoms": 0.321, "formation_energy_eV_per_atom": -0.436, "structure_is_by_analogy": true}, {"formula": "Ni6Si2P", "space_group": "P-62m", "share_of_atoms": 0.321, "formation_energy_eV_per_atom": -0.533, "structure_is_by_analogy": true}], "energy_above_that_mixture_meV_per_atom": 23}, "notes_on_the_results": {"notes": ["Through its 2 P, Ni1 shares an edge with 1 Ni, and corners with 8 Ni (Ni–P–Ni 66 to 135°). Through its 4 P, Ni2 shares edges with 5 Ni, and corners with 10 Ni (Ni–P–Ni 75 to 135°). That count leaves out Si.", "The NiP₂ in the mixture lies 20 meV per atom below a measured form, which is in space group C2/c (COD 1526196).", "Another structure of this formula, one built by analogy with a form of Ni₂SnP, in space group Pmmn, lies 37 meV per atom above the crystal.", "The relaxed crystal is itself among the listed phases, one from the Materials Project, and the Materials Project or the COD lists a sample in its space group.", "No lower state came from starting with parallel spins."]}, "run_times": {"relaxation_and_ground_state": ["The learned potential PET-OMat, first guess at the structure, which DFT may not use (32 atoms): 18 s on 4 vCPUs (AMD EPYC).", "r²SCAN single point (32 atoms, 24 k-points, spin-polarised): 35 s on 4 vCPUs (AMD EPYC).", "r²SCAN single point, 4 runs (32 atoms): from 10 s (80 k-points, light settings) to 30 s (80 k-points, spin-polarised, light settings) on 16 vCPUs (AMD EPYC), summing to 88 s.", "r²SCAN relaxation (32 atoms, 100 k-points, 7 steps): 29 s on 16 vCPUs (AMD EPYC).", "r²SCAN single point with band energies (32 atoms, 120 k-points, bands at 124 k-points): 45 s on 16 vCPUs (AMD EPYC).", "Together these used 47 vCPU-minutes."]}}